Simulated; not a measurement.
{"formula": "USb2O6", "space_group": "C2/m", "property": "relaxed structure and formation energy", "method": {"name": "r²SCAN+rVV10", "program": "dft", "known_error": "On compounds of Pa to Cm in our tests, with or without rVV10, it missed over 50 measured formation enthalpies by 0.07 to 0.08 eV per atom and 147 volumes by 2.2% on average."}, "notes": ["A learned potential took the relaxation's first steps, and DFT finished it. No distortion of lower symmetry was looked for, except any that an order of spins or orbitals brings, so the crystal may be unstable against one.", "The values with spin–orbit coupling rest on a further run, with no atom moved. All the others leave it out. With Pa to Cm we haven't tested the coupling's effect on the formation energy against measurement, and it can differ much between functionals and between programs.", "The hull is built from a list of measured and predicted phases of these elements, in the same method. Most of those were relaxed by a learned potential and then loosely by DFT, which in a few left the potential's cell as it was.", "In our tests the cohesive energies of Th to Cm missed by up to 1 eV per atom.", "A label such as O1 counts that element's sites, in the structure's order.", "The formation energy is relative to α-U, rhombohedral Sb and O₂ molecules.", "Our list of phases has no other structure of this formula, so none was compared.", "Uranium has no stable isotope, so this crystal is radioactive.", "Where empty 5f levels set the gap, that in r²SCAN+rVV10 can be far narrower than a hybrid functional's, and we haven't tested it against measurement.", "With spin–orbit coupling a gap in r²SCAN+rVV10 is usually too narrow, so it needn't be nearer the real one than the gap without."], "structure": {"cell": {"a": 13.542, "b": 3.975, "c": 5.054, "beta": 103.96}, "sites": [["U", "2a", 0, 0, 0], ["Sb", "4i", 0.3085, 0, 0.2646], ["O", "4i", 0.0837, 0, 0.3402], ["O", "4i", 0.1962, 0, 0.9039], ["O", "4i", 0.4321, 0, 0.1277]], "relaxed_in": "r²SCAN+rVV10", "before_relaxation": {"source": "a measured one from the Crystallography Open Database", "space_group": "C2/m", "cell": {"a": 13.49, "b": 4.003, "c": 5.142, "beta": 104.16}, "sites": [["U", "2a", 0, 0, 0], ["Sb", "4i", 0.3084, 0, 0.2572], ["O", "4i", 0.0829, 0, 0.3339], ["O", "4i", 0.1963, 0, 0.9013], ["O", "4i", 0.4309, 0, 0.1202]]}}, "values": {"formation_energy_eV_per_atom": -2.286, "energy_above_hull_meV_per_atom": 7, "cohesive_energy_eV_per_atom": 5.47, "band_gap_eV": 1.42, "gap_is_direct": true, "least_direct_gap_eV": 1.42, "density_g_per_cm3": 7.26, "volume_Å3_per_atom": 14.67, "magnetic_order": "none", "formation_energy_with_spin_orbit_eV_per_atom": -2.292, "band_gap_with_spin_orbit_eV": 1.24, "least_direct_gap_with_spin_orbit_eV": 1.24, "dimensions_of_bonding": 2, "is_polar": false, "nearest_neighbours_Å": {"U–O": 1.82, "Sb–O": 1.96}, "neighbours": {"U": "8 O (2 at 1.82, 4 at 2.35 and 2 at 2.81 Å, the nearest two 180° apart)", "Sb": "4 O (1 at 1.96, 1 at 2.07 and 2 at 2.16 Å) [SbO₄, all to one side, with angles of 73, 79, 101 and 134°]", "O1": "1 U at 1.82 Å", "O2": "3 Sb (1 at 2.07 and 2 at 2.16 Å) and 1 U at 2.81 Å", "O3": "1 Sb at 1.96 Å and 2 U at 2.35 Å"}, "shortest_distances_of_other_pairs_Å": {"Sb–Sb": 3.4, "U–Sb": 3.76, "U–U": 3.98}, "lowest_mixture_of_other_formulas": [{"formula": "U2O5", "space_group": "C2/c", "share_of_atoms": 0.389, "formation_energy_eV_per_atom": -3.517, "structure_is_by_analogy": true}, {"formula": "SbO2", "space_group": "C2/c", "share_of_atoms": 0.333, "formation_energy_eV_per_atom": -1.571, "structure_is_from": "the Materials Project"}, {"formula": "Sb2O3", "space_group": "Pccn", "share_of_atoms": 0.278, "formation_energy_eV_per_atom": -1.449, "structure_is_from": "the Materials Project"}], "energy_above_that_mixture_meV_per_atom": 7}, "measured": ["Measured at an unlisted temperature: a = 13.490 Å, b = 4.003 Å, c = 5.142 Å and β = 104.16° (Sykora et al., Journal of Solid State Chemistry 177, 1717, 2004; COD 1535300). The relaxed volume is 1.9% smaller. In the measured cell, the relaxed fractional coordinates put every atom within 0.04 Å of its measured place.", "Measured: volume 14.96 Å³/atom (diffraction)."], "notes_on_the_results": {"notes": ["Through its 8 O, U shares edges with 2 U and 4 Sb, and corners with 2 Sb. Through its 4 O, Sb shares edges with 2 U and 2 Sb, and corners with 1 U and 2 Sb (Sb–O–Sb 134°).", "The strongest bonds, judged by their lengths, form layers, and the shortest contact between those is O–O at 2.89 Å.", "The Sb₂O₃ in the mixture lies 4 meV per atom below its usual form, which is in space group Fd-3m (COD 9007609).", "The relaxed crystal is itself among the listed phases, one from the Materials Project, and the Materials Project or the COD lists a sample in its space group.", "No moments survive from a start with parallel spins.", "The band gap is direct, at Γ."]}, "run_times": {"relaxation_and_ground_state": ["r²SCAN+rVV10 single point (9 atoms, 72 k-points, spin-polarised): 7 s on 16 vCPUs (AMD EPYC).", "r²SCAN+rVV10 single point (9 atoms, 48 k-points): 14 s on 4 vCPUs (Intel Xeon 6975P-C).", "r²SCAN+rVV10 relaxation (9 atoms, 72 k-points, 17 steps): 2.5 min on 4 vCPUs (Intel Xeon 6975P-C).", "r²SCAN+rVV10 relaxation, 2 runs (9 atoms, 2 steps): 6 s (72 k-points) and 23 s (336 k-points) on 16 vCPUs.", "r²SCAN+rVV10 single point with band energies (9 atoms, 72 k-points, bands at 137 k-points): 9 s on 16 vCPUs (AMD EPYC).", "r²SCAN+rVV10 single point with band energies (9 atoms, 72 k-points, bands at 20 k-points): 13 s on 4 vCPUs (AMD EPYC).", "r²SCAN+rVV10+SOC single point with band energies (9 atoms, 48 k-points, bands at 10 k-points): 35 s on 4 vCPUs (Intel Xeon 6975P-C).", "r²SCAN+rVV10+SOC single point with band energies (9 atoms, 48 k-points, with a search for the band edges over many further k-points): 61 s on 16 vCPUs (Intel Xeon).", "Together these used 43 vCPU-minutes."]}}